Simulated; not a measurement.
{"formula": "CsSn2Cl5", "space_group": "I4/mcm", "property": "large polarons", "method": {"name": "r²SCAN+rVV10, by Fröhlich's model and Feynman's solution of it, from the band masses, the Born charges and the vibrations at Γ, with the response to a field in r²SCAN", "program": "dft", "known_error": "In our tests on six simple semiconductors and halides, the electrons' coupling lay within 20% of the value that follows from measurements in five (listed by Devreese, arXiv:cond-mat/0004497) and was half of it in CuCl (whose measured phonon we took from memory), and holes, edges of d or f bands and compounds of Pb, Bi or Po weren't tested."}, "notes": ["Spin–orbit coupling is left out. Where an edge is made of the levels of Sn, other than s levels, it can change that carrier's mass severalfold, and the other values change with the mass.", "Masses are in electron masses, at the polar phonons' energy from each band edge, and α is the Fröhlich coupling. The model leaves out short-range forces, which can trap a carrier whatever its α.", "Here k is in the reciprocal vectors of the cell that is given.", "The remaining notes are on the crystal's structure and ground state.", "The gap of a halide in r²SCAN+rVV10 is typically 25 to 35% too narrow, by our tests."], "caution": "Some of these results are doubtful; see the notes after them.", "values": {"electron_frohlich_coupling": null, "electron_polaron_binding_meV": null, "electron_polaron_mass_m_e": null, "hole_frohlich_coupling": null, "hole_polaron_binding_meV": null, "hole_polaron_mass_m_e": null, "mean_longitudinal_polar_phonon_meV": null}, "structure": {"cell": {"a": 8.067, "c": 14.77}, "sites": [["Cs", "4a", 0, 0, 0.25], ["Sn", "8h", 0.1788, 0.6788, 0], ["Cl", "4c", 0, 0, 0], ["Cl", "16l", 0.1643, 0.6643, 0.3738]], "relaxed_in": "r²SCAN+rVV10", "starting_structure": "a measured one from the Crystallography Open Database"}, "ground_state": {"method": "r²SCAN+rVV10", "program": "dft", "energy_above_hull_meV_per_atom": 0, "magnetic_order": "none"}, "notes_on_the_results": {"notes": ["A vibration at Γ is imaginary, at 35i cm⁻¹, so the crystal would distort. That vibration's kinetic energy is 60% Sn and 36% Cl.", "ε∞ is 3.80. What follows is for the undistorted crystal, and leaves out any vibration that stays imaginary with the long wave's own field. By the others, 1/ε∞ − 1/ε₀, as a mean over directions, is 0.314. The longitudinal polar modes that screen most lie between 4 and 32 meV. One mean stands for them only roughly. Of all this, only ε∞ counts as a value.", "Electrons, at the zone-boundary point k = (0, 0, 1): the conductivity mass is 0.52, and α uses ⟨√m⟩² = 0.68. Summed over the polar modes, α is 11.39, and with a mean phonon of 10 meV the length √(ħ/2mω) is 23.2 Å. The polaron is bound by 172 meV, and its mass is 590. With the band's anisotropy, the coupling is taken to add to the polaron's mass as α = 16.19 would in a round band. By direction and band, the masses run from about 0.33 to 7.5 or more, so one mass stands for them only roughly. The polaron's binding and mass are unsure, since so strongly coupled a carrier may well trap itself and hop, which a large polaron's model doesn't describe. At 0.43 Å⁻¹ from this edge the band is still within 0.02 eV of it, where even the heaviest fitted mass would put it 0.09 eV away. So the band is flatter along that way than the model takes it to be, or has another valley there, and these carriers' values are rough. None of these numbers for the electrons counts as a value, since the crystal would distort.", "Holes, at a point near k = (0.3, 0.3, 1): the conductivity mass is 1.8, and α uses ⟨√m⟩² = 1.9. Summed over the polar modes, α is 16.35, and with a mean phonon of 12 meV the length √(ħ/2mω) is 12.7 Å. The polaron is bound by 382 meV, and its mass is 2300. By direction and band, the masses run from about 1.0 to 3.2 or more, so one mass stands for them only roughly. The polaron's binding and mass are unsure, since so strongly coupled a carrier may well trap itself and hop, which a large polaron's model doesn't describe. None of these numbers for the holes counts as a value, since the crystal would distort."]}, "run_times": {"this_property": ["r²SCAN+rVV10 finite-difference Γ-point phonons with their ground state (16 atoms, 3×3×3 k-mesh): 42 s on 16 vCPUs (AMD EPYC).", "r²SCAN DFPT permittivity and Born charges with their ground state (16 atoms, 3×3×3 k-mesh, further k-points of its own for the field's response): 19 s on 16 vCPUs (AMD EPYC).", "r²SCAN+rVV10 single point with band energies, 2 runs (16 atoms, 3×3×3 k-mesh): 13 s (bands at 49 k-points) and 15 s (bands at 91 k-points) on 16 vCPUs (AMD EPYC).", "r²SCAN+rVV10 single point with band energies, 3 runs (16 atoms, 3×3×3 k-mesh): from 11 s (bands at 3 k-points) to 13 s (bands at 6 k-points) on 4 vCPUs (AMD EPYC), summing to 36 s.", "Together these used 26 vCPU-minutes."]}}